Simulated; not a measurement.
{"formula": "MoSe2", "space_group": "P6_3/mmc", "property": "relaxed structure and ground state", "method": {"name": "optB86b-vdW", "program": "VASP 6.6.1", "in_general": "The crystal is relaxed with density functional theory in VASP, a plane-wave PAW code, using optB86b-vdW, a nonlocal van der Waals functional, with spin. DFT starts from a learned potential's guess (PET-MAD or PET-OMat) where that lies near the starting structure, and from the starting structure too where the guess goes far. A few collinear magnetic orders are tried wherever a moment survives, and the relaxation keeps the starting symmetry unless such an order lowers it. All this is at 0 K, for perfectly ordered crystals, without zero-point energy, spin–orbit coupling or a Hubbard U. VASP gives the energies, forces and stresses, and our own optimiser moves the atoms and the cell, with the stress corrected for the finite cutoff."}, "structure": {"cell": {"a": 3.301, "c": 13.053}, "sites": [["Mo", "2c", "1/3", "2/3", 0.25], ["Se", "4f", "1/3", "2/3", 0.6215]], "relaxed_in": "optB86b-vdW", "starting_structure": "a calculated one from the Materials Project", "before_relaxation": {"space_group": "P6_3/mmc", "cell": {"a": 3.322, "c": 13.543}, "sites": [["Mo", "2c", "1/3", "2/3", 0.25], ["Se", "4f", "1/3", "2/3", 0.6278]]}}, "values": {"volume_Å3_per_atom": 20.52, "density_g_per_cm3": 6.85, "formation_energy_eV_per_atom": -0.683, "band_gap_eV": 0.83, "least_direct_gap_eV": 1.42, "magnetic_order": "none"}, "measured": ["Measured at an unlisted temperature: a = 3.288 Å and c = 12.900 Å (James and Lavik, Acta Crystallographica 16, 1183, 1963; COD 2310945). The relaxed volume is 2.0% larger. Only the cell is compared, since that entry's coordinates are uncertain."], "notes_on_the_results": {"notes": ["Relaxed MoSe₂: space group P6_3/mmc, 6 atoms in the primitive cell, 20.52 Å³ per atom, 6.85 g/cm³", "Neighbours: Mo has 6 Se at 2.54 Å and 6 Mo at 3.30 Å [MoSe₆ trigonal prism]. Se has 3 Mo at 2.54 Å.", "The strongest bonds, judged by their lengths, form layers, and the shortest contact between those is Se–Se at 3.70 Å.", "Formation energy: −0.683 eV per atom, from bcc Mo (space group Im-3m) and trigonal Se (space group P3_121).", "Magnetism: no moments survive from a start with parallel spins.", "Band gap (optB86b-vdW): 0.83 eV, indirect, from Γ to a point near k = (0.18, 0.18, 0). The least direct gap is 1.42 eV, at K. Here k is in the reciprocal axes of the conventional cell."]}, "run_times": {"this_calculation": ["VASP, optB86b-vdW single point (6 atoms, 72 k-points, spin-polarised, light settings): 30 s on 16 vCPUs (AMD EPYC).", "The learned potential PET-OMat, finite-difference Hessian to precondition DFT's relaxation, 3 runs (6 atoms): 8 to 11 s each on 4 vCPUs (AMD EPYC), summing to 28 s.", "VASP, optB86b-vdW relaxation, 3 runs (6 atoms): from 58 s (98 k-points, 3 steps) to 94 s (72 k-points, 6 steps) on 16 vCPUs, summing to 4.0 min.", "VASP, optB86b-vdW single point with band energies (6 atoms, 243 k-points, bands at 125 k-points): 79 s on 16 vCPUs (AMD EPYC).", "Together these used 95 vCPU-minutes."]}}